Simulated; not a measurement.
{"formula": "Al2O3", "space_group": "R-3c", "property": "relaxed structure and ground state", "method": {"name": "PBE0", "program": "dft", "in_general": "The crystal is relaxed with density functional theory in a plane-wave PAW code, using PBE0, a hybrid functional with a quarter of exact exchange, with spin. DFT starts from a learned potential's guess (PET-MAD or PET-OMat) where that lies near the starting structure, and from the starting structure too where the guess goes far. A few collinear magnetic orders are tried wherever a moment survives, and the relaxation keeps the starting symmetry unless such an order lowers it. All this is at 0 K, for perfectly ordered crystals, without zero-point energy, spin–orbit coupling, a Hubbard U or long-range dispersion forces. Here r²SCAN relaxes each crystal first and searches its magnetic orders. PBE0 then relaxes it again on a coarser k-mesh, and its energy is corrected to the usual mesh by the change that r²SCAN shows between the two. In HSE06, where we tested it, that leaves an error of about 2 meV per atom in an insulator, and up to 20 in a metal. Where both functionals give a crystal no moments and a gap of over 0.15 eV, and r²SCAN shows that the coarser mesh displaces its structure, that is corrected in the same way."}, "structure": {"cell": {"a": 4.753, "c": 12.977}, "sites": [["Al", "12c", 0, 0, 0.1481], ["O", "18e", 0.3062, 0, 0.25]], "relaxed_in": "PBE0", "starting_structure": "a measured one from the Crystallography Open Database", "before_relaxation": {"space_group": "R-3c", "cell": {"a": 4.758, "c": 12.99}, "sites": [["Al", "12c", 0, 0, 0.1477], ["O", "18e", 0.3062, 0, 0.25]]}}, "values": {"volume_Å3_per_atom": 8.46, "density_g_per_cm3": 4.0, "formation_energy_eV_per_atom": -3.171, "band_gap_eV": 8.91, "least_direct_gap_eV": 8.91, "magnetic_order": "none"}, "measured": ["Measured at 298 K: a = 4.758 Å and c = 12.990 Å (Schreyer et al., Journal of Applied Crystallography, 2014; COD 2300448). The relaxed volume is 0.3% smaller. In the measured cell, the relaxed fractional coordinates put every atom within 0.01 Å of its measured place."], "notes_on_the_results": {"notes": ["Relaxed Al₂O₃: space group R-3c, 10 atoms in the primitive cell, 8.46 Å³ per atom, 4.00 g/cm³", "Neighbours: Al has 6 O (3 at 1.85 and 3 at 1.97 Å) [AlO₆ octahedron, angles 80 to 101°]. O has 4 Al (2 at 1.85 and 2 at 1.97 Å). The shortest Al–Al distance is 2.65 Å.", "Formation energy: −3.171 eV per atom, from fcc Al (space group Fm-3m) and O₂ molecules.", "Magnetism: no moments.", "r²SCAN had relaxed the crystal to 8.50 Å³ per atom.", "Band gap (PBE0): 8.91 eV, direct, at Γ. On this structure r²SCAN's gap is 7.19 eV, and direct."]}, "run_times": {"this_calculation": ["r²SCAN single point, 4 runs (10 atoms): from 4 s to 10 s (both of those: 448 k-points) on 4 vCPUs (Intel Xeon), summing to 24 s.", "r²SCAN relaxation (10 atoms, 100 k-points, 5 steps): 18 s on 4 vCPUs (Intel Xeon).", "PBE0 relaxation (10 atoms, 50 k-points, 4 steps): 55 s on 16 vCPUs (Intel Xeon).", "r²SCAN single point with band energies, 2 runs (10 atoms, 100 k-points): 2 s (bands at 3 k-points) and 12 s (bands at 101 k-points) on 4 vCPUs (Intel Xeon).", "PBE0 single point with band energies (10 atoms, 4×4×4 k-mesh, bands at 1 k-point): 5 s on 16 vCPUs (Intel Xeon).", "Together these used 20 vCPU-minutes."]}}